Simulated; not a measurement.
{"material": "Fm-3m NdSb(100) on P6₃/mmc AuSn(10-11)", "family": "joints between two conductors", "design": {"substrate": "AuSn", "film": "NdSb", "fit": 1}, "method": "One abrupt interface between two stoichiometric slabs in vacuum, at 0 K, with the film strained to the substrate. Indices are on the axes of each space group's standard setting. Each crystal was relaxed beforehand in r²SCAN+rVV10 in VASP. The learned potential PET-MAD ranked its faces and endings, and with D3 chose the arrangement, and but for magnetic metals and some other magnets set the film's thinning and inner displacements and each slab's far face, which DFT holds as they are. r²SCAN+rVV10 in our DFT code (PAW, 480 eV, dipole correction) relaxed up to 6 Å on each side of the interface, and the same atoms of each slab alone, for up to three pairs of endings. The values are those of the pair with the highest work of separation less the cost of its two cuts, which is the potential's less what the bare slabs gain in DFT.", "check_against_measurements": {"summary": "The works were compared with published values for 30 pairs. The 6 pairs of solid elements, whose values rest on estimated surface energies, were 0.27 J/m² off (root mean square), but the 24 of a metal on a carbide, nitride or boride, mostly measured as liquid drops and then raised by 28% (the median by which the solid metals' calculated surface energies exceed their liquids' measured surface tensions), were 1.3 J/m² too high on average, and their differences hardly beat predicting none (1.15 against 1.26 J/m²). The work functions of 41 faces, nearly all of elements, were 0.31 eV off, and 0.11 eV too low on average. Works between other compounds, and the distance, are unchecked. About a fifth of the library was added after this comparison: most of its magnets, ordered alloys and semimetals, every crystal of over 24 atoms, and those with Pr, Nd or a noble gas.", "properties": {"work of separation": {"bar": "missed, with an error in a change of 1.18 J/m², against a bar of 0.45 and 1.44 for predicting no change", "least_change_taken_as_resolved": "1.45 J/m²"}, "contact potential": {"bar": "missed, with an error in a change of 0.41 eV, against a bar of 0.30 and 0.82 for predicting no change", "least_change_taken_as_resolved": "0.45 eV"}}}, "warnings": ["The 4f electrons of Nd are held in the core, as for a trivalent atom, by pslibrary's PAW files with an added f projector that was set by agreement with VASP.", "Nothing tests how far the two crystals would react in time, or whether this interface could be grown. Other faces, endings or oxygen contents can give very different values."], "caution": "Some of these results are doubtful; see the notes after them.", "substrate": {"formula": "AuSn", "space_group": "P6_3/mmc", "lattice_lengths_A": [4.334, 4.334, 5.586], "face": "(10-11)", "cells_in_the_ending": 1, "outer_planes_before_relaxing": "Au, AuSn at 1.4 Å, Sn at 1.8 Å", "on_the_relaxed_bare_face": "each element's outermost atom lies at a depth of 0.0 Å for Au and 0.7 Å for Sn", "bare_work_function_eV": 4.65}, "film": {"formula": "NdSb", "space_group": "Fm-3m", "lattice_lengths_A": [6.386, 6.386, 6.386], "face": "(100)", "cells_in_the_ending": 1, "outer_planes_before_relaxing": "NdSb, NdSb at 3.2 Å", "on_the_relaxed_bare_face": "each element's outermost atom lies at a depth of 0.0 Å for Sb and 0.2 Å for Nd", "note": "The lattice lengths are the unstrained crystal's, and the bare levels the strained film's.", "bare_work_function_eV": 3.97}, "fit": "3 cells of NdSb(100) on 2 of AuSn(10-11), with [011] along [1-210], in 58.3 Å² and 56 atoms; the film is strained by −0.7% and −4.0% in the plane and +0.5% along its normal", "values": {"work_of_separation_J_per_m2": 1.27, "shortest_distance_across_A": 2.78, "contact_potential_eV": -0.67}, "standard_errors": {}, "definitions": {"work_of_separation_J_per_m2": "The energy to part the interface into two relaxed slabs, with the film still strained.", "shortest_distance_across_A": "The shortest distance between an atom of the substrate and one of the film.", "contact_potential_eV": "The film's work function less the substrate's, on the bare faces that join."}, "search": ["the learned potential PET-MAD, with D3's dispersion, relaxed 32 placings of 2 pairs of endings, and has a work of separation of 1.29 J/m² for this one", "AuSn ends, before relaxing and in one cell of its face, in Au, AuSn at 1.4 Å, Sn at 1.8 Å", "NdSb ends, before relaxing and in one cell of its face, in NdSb, NdSb at 3.2 Å", "the potential has no spin, and was given La in place of Nd"], "other_endings": ["in the same DFT with AuSn ending in AuSn, Sn at 0.5 Å, Au at 1.8 Å, which ranks 0.28 J/m² behind: contact potential −0.41 eV and work of separation 1.00 J/m², with a bare work function of 4.39 eV for AuSn and Sb–Au nearest across (its joined cell's furthest atom, of Sn, moved 0.39 Å)"], "bonding": "shortest distance across 2.78 Å (Sb–Au, the film's atom first); contacts within 1.17 times their covalent radii and 0.7 Å of both atoms' shortest: Sb–Au 8.6 per nm² at 2.78–3.18 Å, Nd–Au 8.6 per nm² at 3.05–3.29 Å, Sb–Sn 1.7 per nm² at 3.22 Å, Nd–Sn 1.7 per nm² at 3.50 Å", "structure": {"cell_A": [[4.334, 0.0, 0.0], [0.0, 13.459, 0.0], [0.0, 0.0, 36.0]], "symbols": "Sn Au Sn Au Sn Au Sn Au Sn Au Sn Au Sn Au Sn Au Sn Au Sn Au Sn Au Sn Au Sn Au Sn Au Sn Au Sn Au Nd Sb Nd Sb Nd Sb Nd Sb Nd Sb Nd Sb Nd Sb Nd Sb Nd Sb Nd Sb Nd Sb Nd Sb", "substrate_atoms": 32, "positions_from_the_learned_potential_A": [[2.17, 1.29, 6.56], [0.01, 3.18, 6.87], [2.18, 4.81, 6.94], [0.0, 0.57, 8.28], [0.0, 3.06, 9.66], [2.17, 4.9, 9.85], [0.0, 6.76, 10.06], [2.17, 2.54, 11.43], [2.17, 5.02, 12.79], [2.17, 0.27, 13.1], [0.01, 2.06, 13.24], [4.33, 4.43, 14.58], [2.14, 0.79, 15.83], [4.33, 2.49, 17.06], [2.16, 4.12, 16.28], [4.3, 13.12, 17.11], [0.0, 8.02, 6.56], [2.18, 9.91, 6.87], [0.01, 11.54, 6.94], [2.17, 7.3, 8.28], [2.17, 9.79, 9.66], [0.0, 11.63, 9.85], [2.17, 0.04, 10.06], [0.0, 9.27, 11.43], [0.0, 11.89, 12.68], [0.01, 6.84, 12.89], [2.17, 8.69, 13.16], [2.17, 11.26, 14.4], [0.0, 7.08, 15.7], [2.18, 8.95, 16.0], [0.01, 10.61, 16.24], [2.16, 6.61, 17.47], [4.32, 2.41, 29.28], [2.15, 4.65, 29.44], [2.15, 4.65, 26.09], [4.32, 2.4, 26.08], [4.31, 2.4, 22.92], [2.15, 4.66, 22.88], [2.15, 4.54, 19.69], [4.31, 2.39, 19.79], [4.32, 11.38, 29.28], [2.15, 0.17, 29.44], [2.15, 0.16, 26.09], [4.32, 11.38, 26.08], [4.31, 11.39, 22.8], [2.15, 0.16, 22.78], [2.15, 0.22, 19.47], [4.31, 11.42, 19.45], [4.32, 6.9, 29.28], [2.15, 9.14, 29.44], [2.15, 9.13, 26.09], [4.32, 6.89, 26.08], [4.31, 6.91, 22.79], [2.15, 9.14, 22.7], [2.15, 9.18, 19.4], [4.32, 6.86, 19.41]], "relaxed_positions_A": [[2.17, 1.29, 6.56], [0.01, 3.18, 6.87], [2.18, 4.81, 6.94], [0.0, 0.57, 8.28], [0.0, 3.06, 9.66], [2.17, 4.9, 9.85], [0.0, 6.76, 10.06], [2.17, 2.54, 11.43], [2.16, 5.09, 12.77], [2.17, 0.25, 13.03], [-0.0, 2.09, 13.24], [4.33, 4.61, 14.53], [2.16, 0.48, 15.82], [4.33, 2.3, 16.19], [2.16, 4.11, 16.24], [4.33, 13.27, 17.45], [0.0, 8.02, 6.56], [2.18, 9.91, 6.87], [0.01, 11.54, 6.94], [2.17, 7.3, 8.28], [2.17, 9.79, 9.66], [0.0, 11.63, 9.85], [2.17, 0.04, 10.06], [0.0, 9.27, 11.43], [-0.0, 11.85, 12.68], [-0.0, 6.94, 12.93], [2.17, 8.78, 13.22], [2.16, 11.32, 14.47], [-0.01, 7.21, 15.76], [2.16, 9.04, 16.14], [-0.0, 10.73, 16.31], [2.16, 6.58, 17.49], [4.33, 2.39, 29.13], [2.16, 4.63, 29.29], [2.16, 4.63, 25.94], [4.32, 2.39, 25.93], [4.32, 2.37, 22.77], [2.16, 4.63, 22.8], [2.16, 4.5, 19.72], [4.33, 2.35, 19.36], [4.33, 11.36, 29.13], [2.16, 0.15, 29.29], [2.16, 0.14, 25.94], [4.32, 11.36, 25.93], [4.32, 11.35, 22.77], [2.16, 0.14, 22.79], [2.16, 0.16, 19.71], [4.33, 11.36, 19.46], [4.33, 6.88, 29.13], [2.16, 9.12, 29.29], [2.16, 9.11, 25.94], [4.32, 6.87, 25.93], [4.32, 6.88, 22.72], [2.16, 9.12, 22.66], [2.16, 9.11, 19.43], [4.33, 6.79, 19.4]], "largest_force_eV_per_A": 0.024}, "notes_on_the_results": {"warnings": ["NdSb has few states at its Fermi level, which its faces, strain or doping can therefore move, and it's calculated without spin–orbit coupling."]}, "run_times": ["structure search with the learned potential PET-MAD and D3 (56 atoms): 89 s on 16 vCPUs (AMD EPYC).", "r²SCAN+rVV10 relaxation of a slab in our DFT code, 5 runs (24 to 56 atoms): 51 to 393 s each on 16 vCPUs (AMD EPYC, Intel Xeon).", "r²SCAN+rVV10 single point of a slab in our DFT code, 5 runs (24 to 56 atoms): 86 to 598 s each on 16 vCPUs (Intel Xeon)."]}